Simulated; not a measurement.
{"formula": "K3NbO(HF2)F5", "space_group": "C2/c", "property": "refractive index and optical absorption", "method": {"name": "r²SCAN by independent particles, moved to HSE06's gap, without excitons, local fields, phonons or spin–orbit coupling", "program": "dft", "known_error": "In our tests on 54 crystals with direct gaps over 1.2 eV, it missed the refractive index measured below the gap by 3% on average, while Abbe numbers were about a quarter too high, and absorption near the edge was often only half the measured."}, "notes": ["The onsets share the error of HSE06's gap. In our tests on 35 oxides of early transition metals to which it gave over 4 eV, HSE06's gap was always wider than the measured one, mostly an edge of absorption, by 1.0 eV on average.", "The remaining notes are on the crystal's structure and ground state.", "In a wide-gap oxide of Ti, V, Nb, Ta, Mo or W, the gap in r²SCAN is typically 0 to 15% below the measured edge of absorption, by our tests."], "caution": "Some of these results are doubtful; see the notes after them.", "structure": {"cell": {"a": 8.86, "b": 13.758, "c": 6.832, "beta": 92.94}, "sites": [["K", "4e", 0, 0.1459, 0.25], ["K", "8f", 0.2224, 0.3965, 0.2183], ["Nb", "4e", 0, 0.6707, 0.25], ["O", "4e", 0, 0.5438, 0.25], ["H", "4a", 0, 0, 0], ["F", "4e", 0, 0.822, 0.25], ["F", "8f", 0.0341, 0.3128, 0.4691], ["F", "8f", 0.1267, 0.0111, 0.4994], ["F", "8f", 0.2166, 0.3114, 0.8133]], "relaxed_in": "r²SCAN", "starting_structure": "a calculated one from the Materials Project"}, "values": {"refractive_index_at_long_wavelengths": 1.48, "electronic_permittivity": 2.18, "refractive_index_at_589_nm": 1.49, "refractive_index_at_589_nm_by_polarisation": {"at 4° from c": 1.44, "nearly perpendicular to the bc plane": 1.46, "along b": 1.55}, "birefringence_at_long_wavelengths": 0.102, "birefringence_at_589_nm": 0.11, "abbe_number": 62, "onset_of_direct_absorption_at_1_per_μm_eV": 6.58, "onset_above_band_gap_eV": 0.27, "onset_of_direct_absorption_at_10_per_μm_eV": 7.47, "direct_absorption_at_589_nm_per_μm": 0, "efficiency_of_an_ideal_solar_cell_0.5_μm_thick_by_direct_absorption_percent": 0.0}, "ground_state": {"method": "r²SCAN", "program": "dft", "energy_above_hull_meV_per_atom": 16, "magnetic_order": "none"}, "notes_on_the_results": {"notes": ["Every transition is moved up by 1.40 eV, which makes the least direct gap 6.31 eV, as in HSE06. That is also its band gap.", "The transition across r²SCAN's least direct gap, at Γ, is forbidden or nearly so: its Kane energy 2|p|²/m is under 0.01 eV. The first transition at that point whose mean Kane energy is 1 eV or more lies 1.22 eV higher.", "Some polarisation reaches 1 per μm at 6.45 eV, but from 6.73 to 7.04 eV none does, and only at 7.42 eV do they all. The first polarisation lies at 33° from a and the last along b, 90° apart. In between, the strongest absorption falls back to 0.00 per μm, at 6.89 eV.", "Up to 13 eV, the mean ε₂, smoothed, has 5 peaks, of which the lowest in energy and the most prominent are 3.5 at 7.8 eV, 2.4 at 8.4 eV, 1.4 at 9.6 eV and 2.3 at 12.1 eV.", "A weaker band lies below the main absorption, and the onset at 1 per μm may be either's."]}, "run_times": {"this_property": ["HSE06 single point with band energies (26 atoms, 3×3×3 k-mesh, bands at 5 k-points): 38 s on 16 vCPUs (AMD EPYC).", "r²SCAN single point with independent-particle optics (26 atoms, 48 k-points, 96 empty bands): 26 min on 4 vCPUs (AMD EPYC).", "r²SCAN single point with independent-particle optics (26 atoms, 48 k-points, 1 k-point for the optics, 63 empty bands): 16 s on 16 vCPUs (AMD EPYC).", "Together these used 2.0 vCPU-hours."]}}